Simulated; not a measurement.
{"series": "Responses to fields and strains: Hf0.5Zr0.5O2 with 2 X on cation sites and 2 H on anion sites, in a cell of 32 formula units, stress-free", "what_changes": "the element X", "about": "These values are gathered from the members' own records, and the series may have further members that aren't given here. A pair of members is compared in the methods that have both. The methods disagree on it if two put it in opposite orders, each by more than any stated margin, and it's otherwise too close to tell if one is within that margin. Signs are counted likewise. A percentage is null where the mean size is within the margin. Agreement between methods doesn't show that they're right.", "quantities": [{"quantity": "the polar phase's mean static permittivity", "methods_and_checks": ["DFT, for one domain at 0 K, from structures that the learned potential PET-MAD proposed. Each functional has its own relaxations. Against measurements, the static permittivity of stress-free cells in r²SCAN+rVV10 had errors of −31 to +145% (8 values) in HfO2 and its alloys and −11 to +27% (6 values) in ZrO2 and its alloys."], "members": [{"member": "Al", "r²SCAN+rVV10": 23.2, "r²SCAN": 24.0, "PBEsol": 24.5, "LDA": 23.3, "HSE06": 23.1}, {"member": "Sc", "r²SCAN+rVV10": 22.5, "r²SCAN": 23.1, "PBEsol": 23.7, "LDA": 22.3, "HSE06": 22.2}, {"member": "Y", "r²SCAN+rVV10": 22.7, "r²SCAN": 23.4, "PBEsol": 23.9, "LDA": 22.6, "HSE06": 22.5}, {"member": "La", "r²SCAN+rVV10": 23.2, "r²SCAN": 23.9, "PBEsol": 24.5, "LDA": 23.0, "HSE06": 23.0}], "agreement": {"margin": 0.2, "all methods": {"on_each_member's_sign": {"agree": 4, "disagree": 0}, "on_each_pair's_order": {"agree": 4, "disagree": 0, "too_close_to_tell": 2}}, "r²SCAN against r²SCAN+rVV10": {"on_each_member's_sign": {"agree": 4, "disagree": 0}, "on_each_pair's_order": {"agree": 4, "disagree": 0, "too_close_to_tell": 2}, "mean_difference": 0.7, "mean_absolute_difference_as_percent_of_the_mean_size": 3.1, "mean_absolute_difference_in_changes_between_members_as_percent_of_their_mean_size": 23.1}, "PBEsol against r²SCAN+rVV10": {"on_each_member's_sign": {"agree": 4, "disagree": 0}, "on_each_pair's_order": {"agree": 4, "disagree": 0, "too_close_to_tell": 2}, "mean_difference": 1.25, "mean_absolute_difference_as_percent_of_the_mean_size": 5.5, "mean_absolute_difference_in_changes_between_members_as_percent_of_their_mean_size": 15.4}, "LDA against r²SCAN+rVV10": {"on_each_member's_sign": {"agree": 4, "disagree": 0}, "on_each_pair's_order": {"agree": 4, "disagree": 0, "too_close_to_tell": 2}, "mean_difference": -0.1, "mean_absolute_difference_as_percent_of_the_mean_size": 0.7, "mean_absolute_difference_in_changes_between_members_as_percent_of_their_mean_size": 38.5}, "HSE06 against r²SCAN+rVV10": {"on_each_member's_sign": {"agree": 4, "disagree": 0}, "on_each_pair's_order": {"agree": 4, "disagree": 0, "too_close_to_tell": 2}, "mean_difference": -0.2, "mean_absolute_difference_as_percent_of_the_mean_size": 0.9, "mean_absolute_difference_in_changes_between_members_as_percent_of_their_mean_size": 23.1}}}, {"quantity": "the polar phase's e33, in C/m²", "methods_and_checks": ["DFT, for one domain at 0 K, from structures that the learned potential PET-MAD proposed. Each functional has its own relaxations. Signs are for an axis along the polarisation, as counted from the fluorite structure. This quantity wasn't checked against measurements in HfO2 or ZrO2."], "members": [{"member": "Al", "r²SCAN+rVV10": -1.54, "r²SCAN": -1.42, "PBEsol": -1.48, "LDA": -1.66, "HSE06": -1.4}, {"member": "Sc", "r²SCAN+rVV10": -1.35, "r²SCAN": -1.2, "PBEsol": -1.29, "LDA": -1.47, "HSE06": -1.18}, {"member": "Y", "r²SCAN+rVV10": -1.44, "r²SCAN": -1.28, "PBEsol": -1.36, "LDA": -1.55, "HSE06": -1.22}, {"member": "La", "r²SCAN+rVV10": -1.57, "r²SCAN": -1.41, "PBEsol": -1.47, "LDA": -1.66, "HSE06": -1.36}], "agreement": {"margin": 0.015, "all methods": {"on_each_member's_sign": {"agree": 4, "disagree": 0}, "on_each_pair's_order": {"agree": 5, "disagree": 1}}, "r²SCAN against r²SCAN+rVV10": {"on_each_member's_sign": {"agree": 4, "disagree": 0}, "on_each_pair's_order": {"agree": 5, "disagree": 0, "too_close_to_tell": 1}, "mean_difference": 0.148, "mean_absolute_difference_as_percent_of_the_mean_size": 10.0, "mean_absolute_difference_in_changes_between_members_as_percent_of_their_mean_size": 17.1}, "PBEsol against r²SCAN+rVV10": {"on_each_member's_sign": {"agree": 4, "disagree": 0}, "on_each_pair's_order": {"agree": 5, "disagree": 0, "too_close_to_tell": 1}, "mean_difference": 0.075, "mean_absolute_difference_as_percent_of_the_mean_size": 5.1, "mean_absolute_difference_in_changes_between_members_as_percent_of_their_mean_size": 18.4}, "LDA against r²SCAN+rVV10": {"on_each_member's_sign": {"agree": 4, "disagree": 0}, "on_each_pair's_order": {"agree": 5, "disagree": 0, "too_close_to_tell": 1}, "mean_difference": -0.11, "mean_absolute_difference_as_percent_of_the_mean_size": 7.5, "mean_absolute_difference_in_changes_between_members_as_percent_of_their_mean_size": 13.2}, "HSE06 against r²SCAN+rVV10": {"on_each_member's_sign": {"agree": 4, "disagree": 0}, "on_each_pair's_order": {"agree": 5, "disagree": 1}, "mean_difference": 0.185, "mean_absolute_difference_as_percent_of_the_mean_size": 12.5, "mean_absolute_difference_in_changes_between_members_as_percent_of_their_mean_size": 36.8}}}, {"quantity": "the polar phase's d33 with its plane clamped, in pm/V", "methods_and_checks": ["DFT, for one domain at 0 K, from structures that the learned potential PET-MAD proposed. Each functional has its own relaxations. Signs are for an axis along the polarisation, as counted from the fluorite structure. This quantity wasn't checked against measurements in HfO2 or ZrO2."], "members": [{"member": "Al", "r²SCAN+rVV10": -3.96, "r²SCAN": -3.64, "PBEsol": -3.99, "LDA": -4.32, "HSE06": -3.52}, {"member": "Sc", "r²SCAN+rVV10": -3.48, "r²SCAN": -3.07, "PBEsol": -3.47, "LDA": -3.8, "HSE06": -2.94}, {"member": "Y", "r²SCAN+rVV10": -3.83, "r²SCAN": -3.36, "PBEsol": -3.74, "LDA": -4.12, "HSE06": -3.12}, {"member": "La", "r²SCAN+rVV10": -4.41, "r²SCAN": -3.92, "PBEsol": -4.26, "LDA": -4.68, "HSE06": -3.65}], "agreement": {"margin": 0.05, "all methods": {"on_each_member's_sign": {"agree": 4, "disagree": 0}, "on_each_pair's_order": {"agree": 6, "disagree": 0}}, "r²SCAN against r²SCAN+rVV10": {"on_each_member's_sign": {"agree": 4, "disagree": 0}, "on_each_pair's_order": {"agree": 6, "disagree": 0}, "mean_difference": 0.423, "mean_absolute_difference_as_percent_of_the_mean_size": 10.8, "mean_absolute_difference_in_changes_between_members_as_percent_of_their_mean_size": 19.5}, "PBEsol against r²SCAN+rVV10": {"on_each_member's_sign": {"agree": 4, "disagree": 0}, "on_each_pair's_order": {"agree": 6, "disagree": 0}, "mean_difference": 0.055, "mean_absolute_difference_as_percent_of_the_mean_size": 1.8, "mean_absolute_difference_in_changes_between_members_as_percent_of_their_mean_size": 21.2}, "LDA against r²SCAN+rVV10": {"on_each_member's_sign": {"agree": 4, "disagree": 0}, "on_each_pair's_order": {"agree": 6, "disagree": 0}, "mean_difference": -0.31, "mean_absolute_difference_as_percent_of_the_mean_size": 7.9, "mean_absolute_difference_in_changes_between_members_as_percent_of_their_mean_size": 10.3}, "HSE06 against r²SCAN+rVV10": {"on_each_member's_sign": {"agree": 4, "disagree": 0}, "on_each_pair's_order": {"agree": 6, "disagree": 0}, "mean_difference": 0.613, "mean_absolute_difference_as_percent_of_the_mean_size": 15.6, "mean_absolute_difference_in_changes_between_members_as_percent_of_their_mean_size": 38.7}}}, {"quantity": "the tetragonal phase's mean static permittivity", "methods_and_checks": ["DFT, for one domain at 0 K, from structures that the learned potential PET-MAD proposed. Each functional has its own relaxations. Against measurements, the static permittivity of stress-free cells in r²SCAN+rVV10 had errors of −31 to +145% (8 values) in HfO2 and its alloys and −11 to +27% (6 values) in ZrO2 and its alloys."], "members": [{"member": "Al", "note": "In every method the tetragonal cell has distorted with the cell's own period, and only 40 to 77% of the Hf and Zr that could have eight bonds keep them. That can halve its permittivity. In r²SCAN+rVV10 the tetragonal cell would deform if it were wholly free, so its permittivity is only that of a held cell. The other methods weren't tested for that. The tetragonal phase's ions don't respond linearly to fields of ±1 MV/cm in r²SCAN+rVV10, so its linear values may hold only for much smaller ones.", "PBEsol": 27.8, "LDA": 39.7, "HSE06": 25.9}, {"member": "Sc", "r²SCAN+rVV10": 54.5, "r²SCAN": 62.7, "PBEsol": 57.7, "LDA": 43.2, "HSE06": 55.9}, {"member": "Y", "note": "In r²SCAN the tetragonal cell has distorted with the cell's own period, and only 57% of the Hf and Zr that could have eight bonds keep them. That can halve its permittivity. The other methods are in a less distorted form.", "r²SCAN+rVV10": 55.5, "r²SCAN": 39.0, "PBEsol": 55.3, "LDA": 40.1, "HSE06": 65.4}, {"member": "La", "note": "In r²SCAN and HSE06 the tetragonal cell has distorted with the cell's own period, and only 60% of the Hf and Zr that could have eight bonds keep them. That can halve its permittivity. The other methods are in a less distorted form. The tetragonal phase's ions don't respond linearly to fields of ±1 MV/cm in r²SCAN+rVV10, so its linear values may hold only for much smaller ones.", "r²SCAN+rVV10": 69.9, "r²SCAN": 54.0, "PBEsol": 63.9, "LDA": 43.7, "HSE06": 51.3}]}, {"quantity": "the monoclinic phase's mean static permittivity", "methods_and_checks": ["DFT, for one domain at 0 K, from structures that the learned potential PET-MAD proposed. Each functional has its own relaxations. Against measurements, the static permittivity of stress-free cells in r²SCAN+rVV10 had errors of −31 to +145% (8 values) in HfO2 and its alloys and −11 to +27% (6 values) in ZrO2 and its alloys."], "members": [{"member": "Al", "r²SCAN+rVV10": 17.9, "r²SCAN": 18.3, "PBEsol": 18.9, "LDA": 18.0, "HSE06": 17.7}, {"member": "Sc", "r²SCAN+rVV10": 18.0, "r²SCAN": 18.3, "PBEsol": 18.8, "LDA": 17.9, "HSE06": 17.6}, {"member": "Y", "r²SCAN+rVV10": 18.0, "r²SCAN": 18.4, "PBEsol": 18.8, "LDA": 17.9, "HSE06": 17.7}, {"member": "La", "r²SCAN+rVV10": 19.2, "r²SCAN": 19.6, "PBEsol": 20.0, "LDA": 19.0, "HSE06": 18.8}], "agreement": {"margin": 0.2, "all methods": {"on_each_member's_sign": {"agree": 4, "disagree": 0}, "on_each_pair's_order": {"agree": 3, "disagree": 0, "too_close_to_tell": 3}}, "r²SCAN against r²SCAN+rVV10": {"on_each_member's_sign": {"agree": 4, "disagree": 0}, "on_each_pair's_order": {"agree": 3, "disagree": 0, "too_close_to_tell": 3}, "mean_difference": 0.375, "mean_absolute_difference_as_percent_of_the_mean_size": 2.1, "mean_absolute_difference_in_changes_between_members_as_percent_of_their_mean_size": 7.7}, "PBEsol against r²SCAN+rVV10": {"on_each_member's_sign": {"agree": 4, "disagree": 0}, "on_each_pair's_order": {"agree": 3, "disagree": 0, "too_close_to_tell": 3}, "mean_difference": 0.85, "mean_absolute_difference_as_percent_of_the_mean_size": 4.7, "mean_absolute_difference_in_changes_between_members_as_percent_of_their_mean_size": 15.4}, "LDA against r²SCAN+rVV10": {"on_each_member's_sign": {"agree": 4, "disagree": 0}, "on_each_pair's_order": {"agree": 3, "disagree": 0, "too_close_to_tell": 3}, "mean_difference": -0.075, "mean_absolute_difference_as_percent_of_the_mean_size": 0.7, "mean_absolute_difference_in_changes_between_members_as_percent_of_their_mean_size": 23.1}, "HSE06 against r²SCAN+rVV10": {"on_each_member's_sign": {"agree": 4, "disagree": 0}, "on_each_pair's_order": {"agree": 3, "disagree": 0, "too_close_to_tell": 3}, "mean_difference": -0.325, "mean_absolute_difference_as_percent_of_the_mean_size": 1.8, "mean_absolute_difference_in_changes_between_members_as_percent_of_their_mean_size": 17.9}}}]}